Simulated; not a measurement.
{"formula": "NbMo2Se4S2", "space_group": "R3m", "property": "band gap", "method": {"name": "HSE06, without phonons or spin–orbit coupling", "program": "dft", "known_error": "In our tests HSE06 left no gap in two magnets that are measured to have one of about 1 eV or more."}, "notes": ["The calculation keeps the crystal's symmetry, so it could miss a gap that needs orbitals or charges to order, or atoms to pair.", "Spin–orbit coupling, which is left out, can open a gap in a partly filled 4d or 5d shell.", "An atomic sphere holds only a third to three quarters of a 4d or 5d ion's spin."], "caution": "The crystal's structure or ground state is in some doubt; see the notes after the results.", "values": {"band_gap_eV": 0.0, "sizes_of_the_largest_moments_within_atomic_spheres_μB": {"Nb": 0.42}}, "structure": {"cell": {"a": 3.321, "c": 57.361}, "sites": [["Nb", "3a", 0, 0, 0], ["Mo", "3a", 0, 0, 0.223], ["Mo", "3a", 0, 0, 0.7766], ["Se", "3a", 0, 0, 0.0812], ["Se", "3a", 0, 0, 0.1387], ["Se", "3a", 0, 0, 0.8609], ["Se", "3a", 0, 0, 0.9185], ["S", "3a", 0, 0, 0.306], ["S", "3a", 0, 0, 0.3606]], "relaxed_in": "r²SCAN+rVV10", "starting_structure": "a calculated one from the Alexandria database"}, "ground_state": {"method": "r²SCAN+rVV10", "program": "dft", "energy_above_hull_meV_per_atom": 6, "band_gap_eV": 0.0, "magnetic_order": "antiferromagnetic", "kind_of_order_is_decided_in_this_method": false}, "notes_on_the_results": {"notes": ["The remaining notes are on the crystal's structure and ground state.", "The crystal's relaxation began in space group P3m1 with 9 atoms in the primitive cell, and didn't keep that symmetry.", "The magnetic order is undecided, since the lowest states are too close to rank with confidence. DFT often gives a metal weak moments that the real one lacks, so this one's may not be real."]}, "run_times": {"this_property": ["HSE06 single point with band energies, 2 runs (18 atoms, 64 k-points, bands at 7 k-points, spin-polarised): 2.0 to 2.1 min each on 32 vCPUs (AMD EPYC).", "PBEsol+U single point, 2 runs (18 atoms, 21 k-points, spin-polarised): 1.7 to 3.0 min each on 4 vCPUs (AMD EPYC).", "PBEsol+U single point (18 atoms, 21 k-points, spin-polarised): 85 s on 16 vCPUs (AMD EPYC).", "PBEsol+U search for the lowest filling of the orbitals (18 atoms, 21 k-points, spin-polarised, light settings): 7.9 min on 4 vCPUs (AMD EPYC).", "PBEsol+U single point, 2 runs (18 atoms, 21 k-points, spin-polarised): 30 to 31 s each on 4 vCPUs (AMD EPYC).", "Together these used 3.5 vCPU-hours."]}}